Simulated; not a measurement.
{"formula": "NaRhGeO4", "space_group": "Imma", "property": "spin–orbit splittings at the band edges", "method": {"name": "r²SCAN with spin–orbit coupling", "program": "dft", "known_error": "In our tests on 11 semiconductors with no atom heavier than tellurium, r²SCAN's split-off energies were typically 5% under the measured ones (in Carrier and Wei, arXiv:cond-mat/0403409), while its gaps are usually too narrow, and its spin splittings have had only one test against measurement (Sakano et al., arXiv:1205.3005)."}, "notes": ["The bands, and so the gap, were made self-consistent with spin–orbit coupling, with no atom moved.", "The crystal has an inversion, which with time reversal keeps every level twofold, so no band's spins are split.", "Coordinates of k are in the reciprocal axes of the conventional cell.", "The remaining notes are on the crystal's structure and ground state.", "In our tests on compounds of Rh, Ir, Pd, Pt or Au with oxygen or a halogen, the gap in r²SCAN was typically 30 to 50% narrower than HSE06's, which may itself be too wide."], "structure": {"cell": {"a": 5.838, "b": 6.327, "c": 8.532}, "sites": [["Na", "4e", 0, 0.25, 0.6368], ["Rh", "4a", 0, 0, 0], ["Ge", "4c", 0.25, 0.25, 0.25], ["O", "8h", 0, 0.0482, 0.2401], ["O", "8i", 0.222, 0.25, 0.03]], "relaxed_in": "r²SCAN", "starting_structure": "a calculated one from the Alexandria database"}, "values": {"r²SCAN_gap_without_the_coupling_eV": 1.92, "r²SCAN_gap_with_the_coupling_eV": 1.92, "valence_top_at": "near k = (0.54, 0.37, 0.25)", "conduction_bottom_at": "zone-boundary point k = (0, 0, 1)", "valence_spin_splitting_meV": 0, "valence_spin_splitting_coefficient_α_eV_Å": 0, "conduction_spin_splitting_meV": 0, "conduction_spin_splitting_coefficient_α_eV_Å": 0}, "ground_state": {"method": "r²SCAN", "program": "dft", "energy_above_hull_meV_per_atom": 0, "magnetic_order": "none"}, "notes_on_the_results": {"notes": ["Without the coupling, neither edge is a threefold level that lies clear of the other bands, so no split-off energy is given."]}, "run_times": {"this_property": ["r²SCAN+SOC single point with band energies (14 atoms, 4×4×4 k-mesh, with a search for the band edges over many further k-points): 13 s on 16 vCPUs (Intel Xeon)."]}}